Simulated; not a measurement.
{"formula": "Fe6RhIr", "space_group": "P4/mmm", "property": "optical response and colour of a metal", "method": {"name": "r²SCAN", "program": "dft", "known_error": "In our tests on 21 metals, its reflectance near 633 nm missed the measured one by 4 percentage points in the median, but by 19 to 28 in copper, TiN and AuAl₂, and in an earlier test by 38 in VN."}, "notes": ["The spectrum is that of independent particles, without local fields or spin–orbit coupling. The free electrons' damping isn't calculated, but taken as 0.1 eV. The transitions between bands are smeared by 0.1 eV, and their lifetimes, which would smooth peaks and dips, are left out.", "A reflectance is a flat surface's at normal incidence, and the colour is that of its mirror reflection in daylight. They and ε are means over polarisations. The film is free-standing and has that mean ε, and the sunlight is AM1.5G. The sphere is far smaller than the wavelength, and a value for a range is a mean over photon energy. The dip is the lowest clear local minimum from 390 to 750 nm, and its place is only rough.", "These are the figures of the magnetic order that is given, and can change much with that order. The plasma energy and colour can be far off if the moments are false.", "The lowest plasmon is taken as the first energy at which ε₁ rises through zero with an ε₂ under 2, or under 5 if that zero is sharp.", "The remaining notes are on the crystal's structure and ground state.", "r²SCAN puts the magnetic metals Cr, Fe and Co too low in energy beside many of their compounds, so one that has been made can seem unstable, most of all where that element is among its competing phases.", "The magnetic orders were compared without spin–orbit coupling, which is strong on Rh and Ir, and can change which is lowest.", "r²SCAN can give a metal moments that are too large, or that the real one lacks, and can choose the wrong order."], "values": {"unscreened_plasma_energy_of_free_electrons_eV": 5.27, "polarisation_of_plasmon_and_onset": "none, as they are those of the mean ε", "lowest_plasmon_eV": null, "interband_onset_eV": null, "reflectance_percent": {"450 nm": 53, "550 nm": 57, "633 nm": 57, "650 nm": 57}, "permittivity_at_633_nm": {"ε1": 0.47, "ε2": 25}, "dip_in_reflectance": {"wavelength_nm": 470, "reflectance_percent": 52}, "interband_ε2": {"0.5 eV": 56, "0.75 eV": 48, "1 eV": 31, "1.25 eV": 29, "1.5 eV": 25, "2 eV": 25, "3 eV": 18, "5 eV": 7.1}, "colour_CIELAB": {"L*": 80, "a*": 0, "b*": 4, "C*": 4}, "sunlight_absorbed_by_an_opaque_piece_percent": 39, "daylight_through_a_10_nm_film_percent": 20, "width_of_hyperbolic_range_eV": 0.0, "absorption_of_a_small_sphere_in_water_um2_per_um3": {"400 to 700 nm": 13, "700 to 1350 nm": 5.1}, "mean_interband_ε2_from_800_to_2500_nm": 37}, "structure": {"cell": {"a": 5.885, "c": 2.932}, "sites": [["Fe", "2e", 0, 0.5, 0.5], ["Fe", "4j", 0.2491, 0.2491, 0], ["Rh", "1b", 0, 0, 0.5], ["Ir", "1d", 0.5, 0.5, 0.5]], "relaxed_in": "r²SCAN", "starting_structure": "a calculated one from the Alexandria database"}, "ground_state": {"method": "r²SCAN", "program": "dft", "energy_above_hull_meV_per_atom": 8, "magnetic_order": "ferromagnetic"}, "notes_on_the_results": {"notes": ["The free electrons' plasma energy is 5.27 eV (5.2 across c and 5.3 along c). The mean ε₁ first rises through zero at 1.68 eV, but with an ε₂ of 24 that is too damped to count as a plasmon. The mean ε has no plasmon up to 24 eV.", "The mean ε₂ of the transitions between bands is already over 1 at 0.3 eV, the lowest energy that is looked at, so no onset is given.", "At 633 nm, depending on the polarisation, it reflects 56% across c and 59% along c, a contrast of 3 points.", "The absorption of a small sphere of it in water has no strong, clear peak between 0.5 and 5 eV, but rises to 75 μm² per μm³ by 5 eV. The sphere's plasmon needs ε₁ near −3.5 and a small ε₂.", "From 2.48 eV to 2.84 eV, ε₁ is negative for one polarisation and positive for another, and that is the widest of several such stretches. But to count as hyperbolic it has to be larger in size than ε₂ in both, and no such range is 0.05 eV wide. Within that stretch it comes nearest at 2.68 eV, where ε is 0.98 + 19i across c and −1.1 + 18i along c."]}, "run_times": {"this_property": ["r²SCAN single point with independent-particle optics (8 atoms, 882 k-points, 441-point k-mesh for the optics, 149 bands, k·p interpolation between the k-points, spin-polarised): 3.2 min on 4 vCPUs (AMD EPYC)."]}}